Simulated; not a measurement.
{"formula": "Ca4AlN", "space_group": "Cmcm", "property": "one free layer's structure and bands, and the energy to peel it off the crystal", "method": {"name": "r²SCAN+rVV10", "program": "dft", "known_error": "Layers with moments or a Hubbard U are all but untested against measurement, and in our tests of r²SCAN+rVV10 on others its exfoliation energies lay within the wide scatter of measurements for three crystals and 35% under the one measurement for a fourth, and of gapless layers only graphene has been compared, whose work function it put 0.3 eV too low."}, "notes": ["Energies are for each Å² that the layer has in the crystal.", "The layer's values leave out spin–orbit coupling.", "The free layer keeps the order of spins that it has within the crystal, and no other was tried.", "r²SCAN can give a metal moments that the real one lacks, so the layer's may be false, and so may the bands that it has with them.", "The layer was relaxed with about 14 Å of vacuum between its images, keeping its symmetry, and wasn't tested for distortions or unstable vibrations. Its cell is converged to about 0.3% by its stress, with any steps made between relaxations in fixed cells.", "The space group and the ground state are the bulk crystal's, as are the sizes of the errors in the later notes, though their warnings about the method hold for the layer too.", "The remaining notes are on the crystal's structure and ground state.", "r²SCAN+rVV10 can give a metal moments that are too large, or that the real one lacks, and can choose the wrong order."], "caution": "Some of these results are doubtful; see the notes after them.", "structure": {"free_layer": {"layer_group_in_its_standard_setting": "pmma", "cell": {"a": 4.732, "b": 7.082, "gamma": 90.0}, "columns": ["element", "x", "y", "height_Å"], "atoms": [["Ca", 0.0, 0.5014, -3.298], ["Ca", 0.0, 0.9986, -3.298], ["Ca", 0.5, 0.75, -1.525], ["Ca", 0.0, 0.0, 0.0], ["Ca", 0.0, 0.5, 0.0], ["Ca", 0.5, 0.25, 1.525], ["Ca", 0.0, 0.0014, 3.298], ["Ca", 0.0, 0.4986, 3.298], ["Al", 0.5, 0.25, -1.863], ["Al", 0.5, 0.75, 1.863], ["N", 0.0, 0.75, -1.844], ["N", 0.0, 0.25, 1.844]], "relaxed_in": "r²SCAN+rVV10"}, "bulk_crystal": {"cell": {"a": 5.016, "b": 17.777, "c": 6.975}, "sites": [["Ca", "4a", 0, 0, 0], ["Ca", "4c", 0, 0.4143, 0.25], ["Ca", "8f", 0, 0.1825, 0.509], ["Al", "4c", 0, 0.6183, 0.25], ["N", "4c", 0, 0.906, 0.25]], "relaxed_in": "r²SCAN+rVV10", "starting_structure": "a calculated one from the Alexandria database"}}, "values": {"exfoliation_energy_meV_per_Å2": 60.6, "exfoliation_energy_meV_per_atom": 177, "exfoliation_energy_from_a_better_stacking_meV_per_Å2": 62.1, "layer_band_gap_eV": 0.0, "layer_states_at_fermi_level_per_eV_per_atom": 0.52, "layer_work_function_eV": 2.79, "layer_magnetic_order": "ferromagnetic", "layer_net_moment_μB_per_formula_unit": 0.15, "layer_thickness_between_outermost_nuclei_Å": 6.6, "layer_strain_when_freed_percent": {"least": -5.7, "greatest": 1.5}, "layer_spacing_in_the_crystal_Å": 8.89, "shortest_contact_between_layers_Å": 3.47}, "ground_state": {"method": "r²SCAN+rVV10", "program": "dft", "energy_above_hull_meV_per_atom": 19, "magnetic_order": "ferromagnetic", "kind_of_order_is_decided_in_this_method": false}, "notes_on_the_results": {"notes": ["Those differ slightly, which adds to the error of any difference between the runs, and can by itself fail a check.", "By an estimate from runs of rigid layers, the crystal would gain 1.5 meV/Å² by sliding its layers to another stacking.", "The shortest contact between the crystal's layers is Ca–Ca, which may be partly a chemical bond, unlike those in the van der Waals crystals of our tests.", "The remaining notes are on the crystal's structure and ground state.", "The magnetic order is undecided, since no order with opposed spins was tried."]}, "run_times": {"this_property": ["r²SCAN+rVV10 single point, 45 runs (12 atoms, spin-polarised): from 18 s (88 k-points, cell with vacuum) to 3.2 min (704 k-points) on 16 vCPUs (AMD EPYC), summing to 85 min.", "r²SCAN+rVV10 relaxation in a fixed cell, 9 runs (12 atoms, 88 k-points, spin-polarised, cell with vacuum): from 3.2 min (3 steps) to 7.9 min (8 steps) on 16 vCPUs (AMD EPYC), summing to 46 min.", "r²SCAN+rVV10 single point (12 atoms, 96 k-points, spin-polarised, cell with vacuum): 83 s on 16 vCPUs (AMD EPYC).", "r²SCAN+rVV10 single point with band energies (12 atoms, 96 k-points, bands at 93 k-points, spin-polarised, cell with vacuum): 91 s on 16 vCPUs (AMD EPYC).", "Together these used 36 vCPU-hours."]}}